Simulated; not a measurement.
{"formula": "BaSr2Sn6", "space_group": "P6/mmm", "property": "electric field gradients and quadrupole couplings", "method": {"name": "r²SCAN", "program": "dft", "known_error": "In our tests on 74 crystals, 83 quadrupole couplings of various elements lay typically 10% from the measured ones, and within 25% four times in five, though small ones can be far off."}, "notes": ["The gradients are for atoms at rest. Vzz is the tensor's principal value of largest size. A coupling is the size of eQVzz/h, for the isotope's tabulated quadrupole moment Q (Stone, IAEA, INDC(NDS)-0833, 2021).", "Spin–orbit coupling is left out, which can move the gradients at and beside Sn. In our tests it moved some heavy elements' by next to nothing, and Bi's in Bi₂Se₃ by over half."], "caution": "Some of these results are doubtful; see the notes after them.", "values": {"sites": {"Ba": {"Vzz_1e21_V_per_m2": 2.1, "asymmetry": 0.0, "Vzz_axis": "along c", "isotope": "137Ba", "quadrupole_coupling_size_MHz": 12.0, "highest_NQR_line_MHz": 6.01}, "Sr": {"Vzz_1e21_V_per_m2": -0.39, "asymmetry": 0.0, "isotope": "87Sr", "quadrupole_coupling_size_MHz": 2.86, "highest_NQR_line_MHz": 0.477}, "Sn": {"Vzz_1e21_V_per_m2": -10.1, "asymmetry": 0.15}}}, "structure": {"cell": {"a": 8.707, "c": 4.682}, "sites": [["Ba", "1a", 0, 0, 0], ["Sr", "2c", "1/3", "2/3", 0], ["Sn", "6k", 0.336, 0, 0.5]], "relaxed_in": "r²SCAN", "starting_structure": "a calculated one from the Alexandria database"}, "ground_state": {"method": "r²SCAN", "program": "dft", "energy_above_hull_meV_per_atom": 127, "magnetic_order": "none"}, "notes_on_the_results": {"notes": ["At Sr and Sn, a coarser mesh of k-points may change the gradient by up to a quarter, or by 0.04 × 10²¹ V/m² where it is small."]}, "run_times": {"this_property": ["r²SCAN single point with electric field gradients, 2 runs (9 atoms): 14 s (1,800 k-points) and 14 s (896 k-points) on 16 vCPUs."]}}